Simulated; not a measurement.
{"formula": "KVOCl4", "space_group": "C2", "property": "relaxed structure and formation energy", "method": {"name": "r²SCAN+rVV10", "program": "dft"}, "notes": ["A learned potential took the relaxation's first steps, and DFT finished it. No distortion of lower symmetry was looked for, except any that an order of spins or orbitals brings, so the crystal may be unstable against one.", "The hull is built from a list of measured and predicted phases of these elements, in the same method. Most of those were relaxed by a learned potential and then loosely by DFT, which in a few left the potential's cell as it was.", "In our tests the cohesive energies of 22 transition metals missed by 0.4 eV per atom on average, and a compound carries its elements' errors in proportion.", "A label such as Cl1 counts that element's sites, in the structure's order.", "The formation energy is relative to bcc K, bcc V, O₂ molecules and Cl₂ molecules.", "Our list of phases has no other structure of this formula, so none was compared.", "The gap of a halide in r²SCAN+rVV10 is typically 25 to 35% too narrow, by our tests."], "structure": {"cell": {"a": 11.63, "b": 4.142, "c": 6.897, "beta": 108.37}, "sites": [["K", "2a", 0, 0, 0], ["V", "2b", 0, 0.4063, 0.5], ["O", "2b", 0, 0.026, 0.5], ["Cl", "4c", 0.1393, 0.5072, 0.3409], ["Cl", "4c", 0.147, 0.5054, 0.8042]], "relaxed_in": "r²SCAN+rVV10", "before_relaxation": {"source": "a calculated one from the Alexandria database", "space_group": "C2", "cell": {"a": 12.777, "b": 4.556, "c": 6.94, "beta": 108.56}, "sites": [["K", "2a", 0, 0, 0], ["V", "2b", 0, 0.408, 0.5], ["O", "2b", 0, 0.0544, 0.5], ["Cl", "4c", 0.1275, 0.5108, 0.3409], ["Cl", "4c", 0.1344, 0.5101, 0.8027]]}}, "values": {"formation_energy_eV_per_atom": -1.888, "energy_above_hull_meV_per_atom": 0, "cohesive_energy_eV_per_atom": 3.88, "band_gap_eV": 1.49, "gap_is_direct": false, "least_direct_gap_eV": 1.51, "density_g_per_cm3": 2.61, "volume_Å3_per_atom": 22.52, "magnetic_order": "none", "dimensions_of_bonding": 3, "is_polar": true, "nearest_neighbours_Å": {"V–O": 1.58, "V–Cl": 2.26, "K–Cl": 3.15}, "neighbours": {"K": "10 Cl (8 at 3.15 to 3.25 and 2 at 3.90 Å), 2 O at 3.45 Å and 2 V at 3.84 Å [distorted KCl₁₀O₂ cuboctahedron]", "V": "1 O at 1.58 Å and 4 Cl (2 at 2.26 and 2 at 2.29 Å) [VOCl₄ square pyramid]", "O": "1 V at 1.58 Å and 2 K at 3.45 Å", "Cl1": "1 V at 2.26 Å and 2 K at 3.15 and 3.19 Å", "Cl2": "1 V at 2.29 Å and 3 K (1 at 3.22, 1 at 3.25 and 1 at 3.90 Å)"}, "lowest_mixture_of_other_formulas": [{"formula": "K2VCl6", "space_group": "I4/mmm", "share_of_atoms": 0.514, "formation_energy_eV_per_atom": -1.906, "structure_is_from": "the Materials Project"}, {"formula": "VOCl3", "space_group": "P-42_1m", "share_of_atoms": 0.238, "formation_energy_eV_per_atom": -1.694, "structure_is_by_analogy": true}, {"formula": "V2O5", "space_group": "P4/n", "share_of_atoms": 0.133, "formation_energy_eV_per_atom": -2.507, "structure_is_from": "our own calculations"}, {"formula": "KCl3", "space_group": "Pnma", "share_of_atoms": 0.114, "formation_energy_eV_per_atom": -1.281, "structure_is_from": "our own calculations"}], "energy_above_that_mixture_meV_per_atom": -24}, "notes_on_the_results": {"notes": ["The crystal's strongest bonds, judged by their lengths, formed layers before its relaxation, and now form a three-dimensional network. A bond that joins them, K–Cl, has shortened from 4.43 to 3.90 Å.", "The V₂O₅ in the mixture lies 13 meV per atom below a measured form, which is in space group Pmmn (COD 2020756).", "No moments survive from a start with parallel spins.", "The band gap is indirect, from the zone-boundary point k = (1, 0, 0) to Γ. The least direct gap lies at a point near k = (0.78, 0, 0). Here k is in the reciprocal axes of the conventional cell."], "on_the_method": {"known_error": "On compounds with a large volume per atom in our tests, it missed measured formation enthalpies by 0.06 eV per atom and volumes by 1.7% on average. Its competing phases and elements may have used any of our builds. Put on one zero, their energies agreed within 0.13 meV per atom in nine of ten, but about one magnetic run in fifty ended in another state."}}, "run_times": {"relaxation_and_ground_state": ["The learned potential PET-OMat, first guess at the structure, which DFT may not use (7 atoms): 9 s on 4 vCPUs (Intel Xeon).", "r²SCAN+rVV10 single point (7 atoms, 50 k-points, spin-polarised): 26 s on 4 vCPUs (Intel Xeon).", "r²SCAN+rVV10 relaxation, 2 runs (7 atoms): 17 s (72 k-points, 2 steps) and 29 s (50 k-points, 10 steps) on 4 vCPUs (Intel Xeon).", "r²SCAN+rVV10 relaxation (7 atoms, 240 k-points, 2 steps): 5 s on 16 vCPUs (AMD EPYC).", "r²SCAN+rVV10 single point with band energies, 3 runs (7 atoms, 72 k-points): from 16 s (bands at 15 k-points) to 30 s (bands at 106 k-points) on 4 vCPUs (Intel Xeon), summing to 66 s.", "Together these used 11 vCPU-minutes."]}}